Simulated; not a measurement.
{"formula": "Nb7B4C4", "space_group": "Immm", "property": "surface energy and work function", "of": {"face": "(1 0 1)", "termination": "B, with Nb at 0.17 Å and C at 0.37 Å beneath it as cut"}, "method": {"name": "r²SCAN on a slab", "program": "dft", "known_error": "In our r²SCAN tests, work functions were 0.2 eV too low on average and up to 0.7 (37 faces of 16 crystals), and five elements' mean surface energies within 21% of measurement; compounds' are untested."}, "notes": ["The surface stress is rough: in our test on one face of a metal, it went from 0.8 to 1.9 N/m with the mesh and the thickness.", "The cut parts a slightly buckled plane of atoms, and a face that ends in the whole plane can have very different values.", "The cut breaks 36.3 Nb–Nb (3.07 to 3.23 Å), 15.3 Nb–B (2.38 to 2.43 Å), 15.3 Nb–C (2.25 Å) and 5.7 B–B (1.83 to 1.84 Å) bonds per nm², for the two new faces together.", "The slab is bare and stoichiometric. A learned potential (PET-OMat) chose its cut and starting positions, from which r²SCAN relaxed it. A reconstruction may have been missed, and no other thickness was tried."], "values": {"surface_energy_J_per_m2": 3.3, "work_function_eV": 3.89, "tensile_surface_stress_averaged_over_directions_N_per_m": 1.0, "outer_atoms_move_out_from_slab_middle_A": {"B": -0.19}}, "structure": {"cell": {"a": 3.148, "b": 3.225, "c": 32.293}, "sites": [["Nb", "2a", 0, 0, 0], ["Nb", "4j", 0.5, 0, 0.0816], ["Nb", "4j", 0.5, 0, 0.2142], ["Nb", "4j", 0.5, 0, 0.3527], ["B", "4i", 0, 0, 0.4717], ["B", "4j", 0.5, 0, 0.4424], ["C", "4j", 0.5, 0, 0.1473], ["C", "4j", 0.5, 0, 0.2848]], "relaxed_in": "r²SCAN", "starting_structure": "a measured one from the Crystallography Open Database", "slab": {"atoms": 60, "thickness_A": 12.5, "surface_cell": {"a": 3.23, "b": 16.3, "gamma": 95.7}}}, "ground_state": {"method": "r²SCAN", "program": "dft", "energy_above_hull_meV_per_atom": 0, "magnetic_order": "none"}, "run_times": {"this_property": ["The learned potential PET-OMat, first guess at the structure, which DFT may not use (15 atoms): 10 s on 4 vCPUs (AMD EPYC).", "The learned potential PET-OMat, screening and relaxations of candidate slabs, 3 runs (at most 112 atoms): from 33 s (1 face) to 2.1 min (16 faces) on 16 vCPUs, summing to 3.2 min.", "r²SCAN relaxation in a fixed cell, 3 runs (cell with vacuum): from 9 s (15 atoms, 144 k-points, 5 steps) to 2.0 min (60 atoms, 36 k-points, 7 steps) on 16 vCPUs (AMD EPYC), summing to 4.1 min.", "r²SCAN single point, 2 runs (15 atoms): 33 s (306 k-points, cell with vacuum) and 3.7 min (1,530 k-points) on 4 vCPUs (Intel Xeon).", "r²SCAN single point, 4 runs: from 40 s (15 atoms, 1,428 k-points) to 92 s (60 atoms, 68 k-points, cell with vacuum) on 16 vCPUs (AMD EPYC), summing to 4.3 min.", "Together these used 3.4 vCPU-hours.", "These runs were for 3 cuts of its faces together."]}}